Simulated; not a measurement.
{"formula": "RbIF6", "space_group": "R-3", "property": "Bader charges", "method": {"name": "r²SCAN, with Bader's analysis of the density", "program": "our DFT code", "known_error": "In our tests on over 100 crystals, our DFT code's and VASP's mean charges of an element differed by 0.01 e in the median, and by about 0.3 e at most, in perchlorates, where our DFT code's match a calculation with all the electrons."}, "notes": ["A Bader charge is not an oxidation state: in a salt it's usually smaller, and in an alloy it also counts how the atoms share the space.", "Our own script averages the atoms' charges, and gives any maximum of the density on a bond between two like atoms of a non-metal or metalloid to those atoms.", "The values leave out spin–orbit coupling.", "The remaining notes are on the crystal's structure and ground state.", "The gap of a halide in r²SCAN is typically 25 to 35% too narrow, by our tests.", "With spin–orbit coupling a gap in r²SCAN is usually too narrow, so it needn't be nearer the real one than the gap without."], "values": {"mean_charges_e": {"Rb": 0.94, "I": 3.1, "F": -0.67}, "mean_basin_volumes_Å3": {"Rb": 25.8, "I": 11.8, "F": 16.2}}, "structure": {"cell": {"a": 7.73, "c": 7.822}, "sites": [["Rb", "3a", 0, 0, 0], ["I", "3b", 0, 0, 0.5], ["F", "18f", 0.0567, 0.2288, 0.6538]], "relaxed_in": "r²SCAN", "starting_structure": "a calculated one, made by putting other elements into a structure from the Materials Project or the Crystallography Open Database and relaxing it with the learned potential PET-OMat"}, "ground_state": {"method": "r²SCAN", "program": "our DFT code", "energy_above_hull_meV_per_atom": 9, "magnetic_order": "none"}, "run_times": {"this_property": ["Our DFT code, r²SCAN single point with Bader charges (8 atoms, 275 k-points): 11 s on 4 vCPUs (Intel Xeon)."]}}